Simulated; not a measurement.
{"formula": "Hf2MoB2", "space_group": "P4/mbm", "property": "optical response and colour of a metal", "method": {"name": "r²SCAN", "program": "dft", "known_error": "In our tests on 21 metals, its reflectance near 633 nm missed the measured one by 4 percentage points in the median, but by 19 to 28 in copper, TiN and AuAl₂, and in an earlier test by 38 in VN."}, "notes": ["The spectrum is that of independent particles, without local fields or spin–orbit coupling. The free electrons' damping isn't calculated, but taken as 0.1 eV. The transitions between bands are smeared by 0.1 eV, and their lifetimes, which would smooth peaks and dips, are left out.", "A reflectance is a flat surface's at normal incidence, and the colour is that of its mirror reflection in daylight. They and ε are means over polarisations. The film is free-standing and has that mean ε, and the sunlight is AM1.5G. The sphere is far smaller than the wavelength, and a value for a range is a mean over photon energy. The dip is the lowest clear local minimum from 390 to 750 nm, and its place is only rough.", "The lowest plasmon is taken as the first energy at which ε₁ rises through zero with an ε₂ under 2, or under 5 if that zero is sharp. The strongest peak of energy loss can lie far higher. Over 8 eV ε₁ often grazes zero, so the plasmon can be many eV wide, and another zero could have counted. Its energy hasn't been tested against measurement."], "structure": {"cell": {"a": 6.289, "c": 3.366}, "sites": [["Hf", "4g", 0.1846, 0.6846, 0], ["Mo", "2b", 0, 0, 0.5], ["B", "4h", 0.3967, 0.8967, 0.5]], "relaxed_in": "r²SCAN", "starting_structure": "a calculated one from the Alexandria database"}, "values": {"unscreened_plasma_energy_of_free_electrons_eV": 4.87, "least_unscreened_plasma_energy_over_polarisations_eV": 4.09, "polarisation_of_plasmon_and_onset": "along c", "lowest_plasmon_eV": 21.72, "interband_onset_eV": null, "reflectance_percent": {"450 nm": 43, "550 nm": 39, "633 nm": 50, "650 nm": 52}, "permittivity_at_633_nm": {"ε1": -0.89, "ε2": 14}, "dip_in_reflectance": {"wavelength_nm": 530, "reflectance_percent": 39}, "interband_ε2": {"0.5 eV": 45, "0.75 eV": 36, "1 eV": 31, "1.25 eV": 28, "1.5 eV": 20, "2 eV": 13, "3 eV": 18, "5 eV": 12}, "plasmonic_quality_−ε1/ε2_at_633_nm": 0.06, "colour_CIELAB": {"L*": 71, "a*": 8, "b*": -1, "C*": 8}, "sunlight_absorbed_by_an_opaque_piece_percent": 44, "daylight_through_a_10_nm_film_percent": 36, "width_of_hyperbolic_range_eV": 0.0, "absorption_of_a_small_sphere_in_water_um2_per_um3": {"400 to 700 nm": 14, "700 to 1350 nm": 5.8}, "mean_interband_ε2_from_800_to_2500_nm": 31}, "ground_state": {"method": "r²SCAN", "program": "dft", "energy_above_hull_meV_per_atom": 28, "magnetic_order": "none"}, "notes_on_the_results": {"notes": ["The free electrons' plasma energy is 4.87 eV (4.1 across c and 6.1 along c). The plasmon is given for light polarised along c, where the crystal conducts best. That polarisation's ε₁ first rises through zero at 2.26 eV, but with an ε₂ of 9.1 that is too damped to count as a plasmon. The lowest zero that is sharp, or has little loss, is the plasmon at 21.72 eV.", "Up to 8 eV, the mean ε₂ of the transitions between bands has a local peak of 18 at 3.1 eV. For light polarised along c, the ε₂ of the transitions between bands is already over 1 at 0.3 eV, the lowest energy that is looked at, so no onset is given. A clear window, in which it stays under 1 just above the plasmon, is looked for only where the plasmon lies under 5 eV.", "At 633 nm, by axis, ε is 0.90 + 15i across c and −4.5 + 11i along c. Depending on the polarisation, it reflects 48% across c and 54% along c, a contrast of 6 points.", "Between 0.5 and 5 eV, a small sphere of it in water absorbs with its most prominent peak at 2.13 eV, where its cross-section for each volume is 17 μm² per μm³ and ε is −1.7 + 9.6i for the polarisation that absorbs most. By 5 eV that cross-section has risen further, to 41. The sphere's plasmon needs ε₁ near −3.5 and a small ε₂.", "From 4.96 eV to 5.83 eV, ε₁ is negative for one polarisation and positive for another, and that is the widest of several such stretches. But to count as hyperbolic it has to be larger in size than ε₂ in both, and no such range is 0.05 eV wide. Within that stretch it comes nearest at 5.15 eV, where ε is −1.1 + 11i across c and 1.2 + 11i along c."]}, "run_times": {"this_property": ["r²SCAN single point with independent-particle optics (10 atoms, 448 k-points, 112-point k-mesh for the optics, 147 bands, k·p interpolation between the k-points): 82 s on 4 vCPUs (AMD EPYC)."]}}